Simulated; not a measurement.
{"formula": "Ca(OH)Cl", "space_group": "P6_3mc", "property": "point defect", "of": {"defect": "H vacancy"}, "method": {"name": "r²SCAN supercell at one k-point, searched from several starting structures in PBEsol, corrected for its size, and set against HSE06's band edges", "program": "VASP 6.6.1, with our DFT code for the band edges and the permittivity, and pydefect 0.10.1 for the correction"}, "notes": ["The remaining notes are on the crystal's structure and ground state.", "The gap in r²SCAN is typically 20 to 30% too narrow, by our tests."], "caution": "Some of these results are doubtful; see the notes after them.", "values": {"host_band_gap_eV": 6.89, "stable_charges": [1, 0, -1], "transition_levels": [{"charges": "+1/0", "above_valence_band_eV": 1.35, "below_conduction_band_eV": 5.54}, {"charges": "0/-1", "above_valence_band_eV": 2.79, "below_conduction_band_eV": 4.1}], "formation_energy_with_fermi_level_at_valence_band_top_eV": {"+3": 0.48, "+2": 0.14, "+1": 0.06, "0": 1.42, "-1": 4.21}, "formation_energy_with_fermi_level_in_mid_gap_eV": 0.76, "growth_for_these_energies": {"favours_the_defect": "most", "chemical_potentials_from_elements_at_0_K_eV": {"H": -1.48}, "in_equilibrium_with": ["O₂ gas at 1000 K and 1 bar", "solid CaO from the Materials Project", "solid Ca₄OCl₆ from the Materials Project"]}, "opposite_growth": {"chemical_potentials_from_elements_at_0_K_eV": {"H": -0.71}, "in_equilibrium_with": ["H₂ gas at 1000 K and 1 bar"], "adds_to_formation_energy_eV": 0.77}, "unpaired_electrons": {"+1": 0, "0": 1, "-1": 0}, "capture_of_a_carrier": {"charge_before": 0, "captures": "electron", "zero_phonon_line_eV": 4.1, "relaxation_energy_eV": null, "mean_phonon_energy_meV": null, "huang_rhys_factor": null, "classical_barrier_to_nonradiative_capture_eV": null, "emission_peak_if_radiative_eV": null, "emission_width_at_300_K_eV": null}}, "structure": {"cell": {"a": 3.866, "c": 9.81}, "sites": [["Ca", "2b", "1/3", "2/3", 0], ["O", "2a", 0, 0, 0.0667], ["H", "2a", 0, 0, 0.1652], ["Cl", "2b", "1/3", "2/3", 0.3164]], "relaxed_in": "r²SCAN", "starting_structure": "a calculated one from the Materials Project"}, "ground_state": {"method": "r²SCAN", "program": "our DFT code", "energy_above_hull_meV_per_atom": 0, "magnetic_order": "none"}, "notes_on_the_results": {"notes": ["Charges from +3 to −1 were calculated, in a supercell of 56 atoms whose images lie 10.2 Å apart. There, at one mean-value k-point, away from Γ, VASP relaxed about 18 defect structures with PBEsol, and then, with r²SCAN, the best at each charge that the defect held. A relaxation stops, often at its first step in the second functional, once it is predicted to gain under 4 meV more in the first or 8 meV in the second, and that gain is counted. One that runs out of steps may have up to 50 meV left. The size correction (after Kumagai and Oba) uses a static permittivity of 6.2 to 7.0 by axis.", "Aligned by the mean electrostatic potential, HSE06's valence-band top lies 0.62 eV below r²SCAN's, and its conduction-band bottom 0.17 eV above r²SCAN's, whose gap is 6.11 eV with the supercell's settings. Unless it is said below, a deep level stays put while those edges move, so its depth changes by that edge's shift.", "At a charge of −1, its nearest O (at first 0.97 Å away) moves about 0.25 Å outwards. At a charge of 0, with one unpaired electron and 89% of the atoms' spin on one O, its nearest O (at first 0.97 Å away) moves about 0.2 Å outwards. At a charge of +1, one Cl atom nearby moves 1.3 Å towards the site, and then has 1 O at 1.69 Å.", "At a charge of +3 it or the atoms near it can rearrange, but the best such structure that was found misses being stable by 0.41 eV where it comes nearest: one Cl atom nearby moves 2.1 Å, and then has 2 O at 1.56 to 1.84 Å.", "At a charge of 0 the defect can capture an electron from the conduction-band bottom, which frees 4.10 eV. The energy that the atoms then give to phonons is too sensitive to the small forces that were left on the initial structure, so it isn't given, and nor is what follows from it. Any error in HSE06's gap passes into these energies. The electron is taken from its band's edge, though by this method it first traps itself in this crystal, by perhaps 0.22 eV, which would lower the zero-phonon line by as much.", "Where this defect's charge is +3, +2 or +1, an atom has left its site, or a carrier lies some way off, so the defect has no clear centre. The size correction's point charge is then put at whichever of several places, among the defect's parts, makes the correction largest. One point charge describes so extended a defect only roughly, so those energies and their levels are less sure.", "Cl₂, H₂ and O₂ are taken as no richer than at 1000 K and 1 bar, and all else is at 0 K. With the Fermi level less than 2.69 eV below the conduction-band bottom its energy is below zero, so it would form until it had pushed the Fermi level back.", "The size correction reaches 2.5 eV, so the energy at a charge of +3 is less sure. Only the nearest neighbours are listed, so longer bonds may be left out. HSE06 often makes so wide a gap too narrow, by a few tenths of an eV or, in the widest, by over 2 eV, so levels may lie further from one edge or both than is given, and one just inside the true gap may be missed. The edges' error also passes into the formation energies of charged states, and of those with a shallow or localised carrier.", "At positive charges the search also started with the atom that has lost its H bonded to a neighbouring one. Where that left a charge with several likely forms, r²SCAN relaxed each, and chose among them. A lower form that none of the starts leads to isn't ruled out."], "on_the_method": {"known_error": "This sort of defect wasn't checked systematically, but donors' levels deeper than 0.1 eV were 0.4 eV from measured ones on average, and anion vacancies' 0.6 eV; formation energies were 0.5 eV off for Schottky and Frenkel pairs, nearly all in halides, and a like calculation of neutral oxygen vacancies was 0.8 eV off."}}, "run_times": {"this_property": ["Our DFT code, r²SCAN single point (8 atoms, 108 k-points): 7 s on 4 vCPUs (Intel Xeon).", "Our DFT code, HSE06 single point with band energies (8 atoms, 50 k-points, bands at 1 k-point): 7 s on 16 vCPUs (AMD EPYC).", "Our DFT code, r²SCAN single point with band energies (8 atoms, 192 k-points, bands at 4 k-points): 8 s on 4 vCPUs (Intel Xeon).", "Our DFT code, r²SCAN DFPT Γ-point phonons, permittivity and Born charges with their ground state (8 atoms, 108 k-points, further k-points of its own for the field's response): 23 s on 4 vCPUs (AMD EPYC).", "pydefect, finite-size charge corrections, 21 runs: 2 to 4 s each on 4 vCPUs, summing to 60 s.", "Its runs, timed or not, include those on the perfect crystal, and any on an element, but not those behind its hull of competing phases."]}}